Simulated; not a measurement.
{"material": "amorphous La₅₃Ti₃₅Y₁₂ oxide", "family": "amorphous high-κ oxides", "design": {"base": "La", "second": "Ti", "second_percent": 35, "third": "Y", "third_percent": 12, "fourth": null, "fourth_percent": 0, "nitrogen": 0}, "nominal_atomic_percent": {"La": 19.81, "O": 62.62, "Ti": 13.08, "Y": 4.49}, "method": "One cell of this glass, which learned potentials quenched from the melt and DFT then relaxed. One cell's values scatter about the glass's. Springs kept the hot anions from pairing. So fast a quench leaves more disorder than a real glass has, and the composition may really crystallise or unmix. VASP then calculated the cells in r²SCAN+rVV10 at one k-point, without spin. A learned potential proposes how the ions follow a strain or a field, and directions in which it slides are pinned. That can leave one cell's modulus a fifth too high. The moduli are Voigt's averages, an upper bound. Neighbours are counted within 1.32 times the cation's usual distance to its three nearest anions, and their means are over the cations. The mean bond length averages each kind of bond's median. The formation energy is from the elements' crystals and molecules, with no correction. The electrons' responses are plain r²SCAN's. The spectrum is of independent electrons on a finer mesh, with the empty bands raised by HSE06's shift. Tauc's line is fitted where α is 30,000 to 200,000 per cm, and no gap is given where it ends well below the cells' lowest transitions. The index is at 633 nm, from ε∞ in a finite field, with that spectrum's dispersion.", "check_against_measurements": {"summary": "Against measurements on dense films and bulk glasses of oxides and oxynitrides, this method's mean error, and its root-mean-square error in a change, were: density 1% low and 5% (45 cases); Young's modulus 18% low and 21% (29 cases); index 1% high and 3% (34 cases); dielectric constant κ 3% low and 37% (76 cases); Tauc gap 13% low and 23% (31 cases, and 1 with no value). Over amorphous materials of all sorts, they were 1% high and 2% for 50 bond lengths, and 1% high and 13% for 53 coordination numbers. No formation energy or thermal conductivity was compared.", "properties": {"density": {"bar": "met", "least_change_taken_as_resolved": "12%"}, "Young's modulus": {"bar": "missed, with an error in a change of 21% (23% among films), against a bar of 11% and 64% for predicting no change", "least_change_taken_as_resolved": "26%"}, "refractive index": {"bar": "missed, with an error in a change of 4.1% among films, against a bar of 3.5% and 19% for predicting no change", "least_change_taken_as_resolved": "7%"}, "dielectric constant κ": {"bar": "missed, with an error in a change of 37% (45% among films), against a bar of 15% and 90% for predicting no change", "least_change_taken_as_resolved": "57%"}, "Tauc gap": {"bar": "missed, with an error in a change of 23%, against a bar of 9% and 39% for predicting no change", "least_change_taken_as_resolved": "26%"}, "mean bond length": {"bar": "missed, with an error in a change of 2.7% among films, against a bar of 2% and 22% for predicting no change", "least_change_taken_as_resolved": "4%"}, "mean coordination number": {"bar": "missed, with an error in a change of 13% (15% among films), against a bar of 10% and 69% for predicting no change", "least_change_taken_as_resolved": "17%"}}}, "known_limit": "In the comparison with measurements, five of nine films with much La or Zr had a calculated κ of 1.6 to 1.8 times the measured one, though two of LaLuO₃ had a third too little. So a rise in κ that comes from adding either may not be real.", "atoms_in_the_cell": {"La": 19, "O": 62, "Ti": 13, "Y": 5}, "density_g_per_cm3": 5.32, "mean_coordination": 6.189, "mean_bond_length_angstrom": 2.288, "formation_energy_ev_per_atom": -3.65, "static_dielectric_constant": 22.706, "refractive_index": 2.088, "tauc_gap_ev": 4.788, "electronic_dielectric_constant": 4.201, "hse06_gap_between_levels_at_gamma_ev": 4.807, "failures": ["It gave no elastic constants. They came out unstable, which this method's noise can cause."], "structure_from_the_learned_potential": {"cubic_cell_side_angstrom": 11.387, "positions_angstrom": {"La": [[2.242, 7.198, 4.724], [4.617, 4.597, 5.706], [0.038, 5.818, 7.621], [0.302, 0.903, 0.171], [2.052, 10.143, 6.616], [1.015, 1.975, 8.083], [9.842, 10.549, 8.09], [6.251, 4.746, 9.212], [6.835, 4.455, 1.969], [11.04, 0.059, 4.313], [2.663, 4.407, 10.403], [7.667, 6.319, 5.458], [7.578, 2.334, 6.132], [1.923, 3.29, 2.822], [8.169, 8.589, 2.392], [3.272, 10.338, 2.784], [2.952, 10.225, 10.41], [5.215, 7.373, 0.25], [8.134, 1.73, 10.062]], "O": [[5.01, 2.696, 2.24], [6.831, 10.443, 1.55], [3.409, 9.217, 4.933], [9.5, 8.822, 9.657], [0.142, 6.538, 5.282], [1.174, 10.838, 2.046], [0.26, 0.135, 6.842], [0.788, 5.909, 0.457], [9.917, 1.926, 5.312], [10.269, 7.826, 1.225], [4.209, 0.147, 0.675], [1.174, 7.996, 2.541], [7.325, 10.882, 10.048], [10.989, 4.085, 3.591], [9.345, 7.01, 6.997], [2.708, 6.229, 6.923], [7.025, 7.048, 9.517], [0.581, 9.197, 4.838], [3.622, 5.698, 0.936], [4.918, 3.567, 10.968], [3.136, 3.0, 4.693], [6.432, 4.895, 6.961], [4.716, 0.462, 3.88], [5.21, 2.175, 6.131], [2.932, 8.258, 0.583], [1.534, 6.951, 9.32], [2.141, 0.398, 4.554], [4.768, 0.308, 9.128], [7.551, 0.267, 4.568], [9.49, 4.788, 1.67], [6.956, 6.688, 1.562], [8.207, 2.496, 2.739], [5.014, 6.946, 5.216], [10.029, 10.181, 2.492], [2.587, 2.57, 0.671], [9.415, 7.328, 4.029], [4.218, 6.192, 9.516], [0.474, 3.931, 9.54], [6.491, 2.415, 8.414], [9.96, 2.506, 0.429], [3.2, 0.866, 6.963], [8.08, 4.025, 10.411], [6.414, 1.418, 0.393], [7.767, 8.954, 7.636], [3.638, 3.182, 8.449], [7.175, 8.706, 4.601], [11.346, 1.842, 2.508], [9.476, 9.815, 5.665], [3.556, 8.926, 8.333], [0.099, 8.536, 7.302], [9.937, 6.25, 9.488], [5.701, 9.983, 6.199], [7.836, 0.187, 7.199], [6.496, 4.574, 4.189], [4.999, 8.664, 2.899], [5.214, 9.428, 10.609], [9.1, 4.363, 6.018], [1.926, 5.636, 3.008], [0.374, 9.762, 11.267], [1.785, 0.668, 9.835], [10.326, 1.061, 9.403], [0.518, 3.736, 6.499]], "Ti": [[4.498, 2.154, 0.626], [2.177, 6.715, 1.353], [7.547, 10.298, 5.786], [10.54, 3.591, 5.335], [8.549, 7.596, 8.699], [3.67, 1.308, 5.15], [4.699, 1.78, 8.015], [5.259, 8.655, 4.709], [3.098, 7.137, 8.452], [6.083, 10.95, 11.372], [9.865, 2.993, 2.23], [10.598, 8.25, 5.683], [0.064, 9.361, 1.722]], "Y": [[10.875, 6.247, 2.857], [11.157, 7.763, 10.557], [10.122, 4.57, 10.876], [5.946, 9.867, 8.45], [6.55, 0.936, 2.745]]}}, "structure_relaxed_by_dft": {"cubic_cell_side_angstrom": 11.361, "positions_angstrom": {"La": [[2.244, 7.173, 4.719], [4.584, 4.583, 5.754], [0.03, 5.818, 7.599], [0.284, 0.901, 0.147], [2.05, 10.117, 6.614], [0.985, 1.971, 8.046], [9.818, 10.518, 8.06], [6.22, 4.74, 9.203], [6.802, 4.416, 1.97], [11.005, 0.058, 4.302], [2.648, 4.408, 10.378], [7.65, 6.31, 5.447], [7.566, 2.369, 6.069], [1.919, 3.245, 2.821], [8.161, 8.561, 2.399], [3.253, 10.286, 2.769], [2.941, 10.2, 10.399], [5.205, 7.372, 0.289], [8.105, 1.73, 10.008]], "O": [[4.965, 2.673, 2.246], [6.826, 10.403, 1.553], [3.397, 9.2, 4.921], [9.479, 8.798, 9.626], [0.139, 6.504, 5.258], [1.174, 10.818, 1.989], [0.261, 0.122, 6.82], [0.786, 5.886, 0.481], [9.923, 1.943, 5.316], [10.244, 7.808, 1.206], [4.2, 0.146, 0.687], [1.168, 7.985, 2.539], [7.32, 10.855, 10.026], [10.975, 4.071, 3.569], [9.334, 7.02, 6.977], [2.709, 6.219, 6.911], [6.99, 7.058, 9.512], [0.582, 9.176, 4.825], [3.631, 5.683, 0.932], [4.921, 3.567, 10.962], [3.153, 3.017, 4.677], [6.432, 4.915, 6.959], [4.704, 0.424, 3.883], [5.21, 2.156, 6.103], [2.912, 8.25, 0.592], [1.534, 6.879, 9.321], [2.112, 0.443, 4.499], [4.768, 0.314, 9.09], [7.544, 0.269, 4.556], [9.468, 4.768, 1.672], [6.942, 6.659, 1.589], [8.179, 2.479, 2.765], [4.992, 6.927, 5.215], [10.009, 10.164, 2.475], [2.556, 2.57, 0.656], [9.415, 7.329, 4.03], [4.215, 6.185, 9.501], [0.465, 3.904, 9.531], [6.491, 2.426, 8.369], [9.898, 2.483, 0.428], [3.187, 0.874, 6.934], [8.045, 4.026, 10.395], [6.404, 1.418, 0.405], [7.748, 8.94, 7.606], [3.692, 3.234, 8.4], [7.151, 8.68, 4.588], [11.309, 1.826, 2.499], [9.455, 9.788, 5.651], [3.514, 8.915, 8.329], [0.14, 8.509, 7.294], [9.894, 6.238, 9.465], [5.686, 9.947, 6.196], [7.828, 0.201, 7.175], [6.498, 4.528, 4.206], [4.96, 8.608, 2.881], [5.205, 9.412, 10.596], [9.11, 4.379, 6.03], [1.945, 5.613, 3.011], [0.366, 9.744, 11.206], [1.778, 0.665, 9.792], [10.288, 1.09, 9.339], [0.547, 3.75, 6.49]], "Ti": [[4.473, 2.146, 0.624], [2.186, 6.689, 1.367], [7.534, 10.283, 5.785], [10.545, 3.609, 5.324], [8.52, 7.578, 8.683], [3.651, 1.305, 5.125], [4.704, 1.785, 7.979], [5.244, 8.628, 4.697], [3.087, 7.119, 8.445], [6.084, 10.929, 11.357], [9.829, 2.972, 2.228], [10.581, 8.229, 5.656], [0.065, 9.342, 1.7]], "Y": [[10.86, 6.227, 2.846], [11.137, 7.739, 10.527], [10.086, 4.556, 10.853], [5.931, 9.826, 8.442], [6.522, 0.915, 2.752]]}}, "run_times": ["melt and quench on the learned potential PET-MAD-S 1.6, 6 runs (99 atoms): 4,592 to 5,140 s each on 4 vCPUs (Intel Xeon).", "r²SCAN+rVV10 relaxation in VASP, 6 runs (99 atoms): 460 to 2,307 s each on 16 vCPUs (AMD EPYC, Intel Xeon).", "r²SCAN response to a field in VASP, 4 runs (99 atoms): 2,383 to 6,697 s each on 16 vCPUs (AMD EPYC).", "r²SCAN+rVV10 force constants in VASP, 4 runs (99 atoms): 926 to 1,180 s each on 16 vCPUs (AMD EPYC, Intel Xeon).", "r²SCAN+rVV10 elastic constants in VASP, 5 runs (99 atoms): 1,305 to 2,932 s each on 16 vCPUs (AMD EPYC, Intel Xeon).", "HSE06 levels in VASP, 4 runs (99 atoms): 371 to 785 s each on 16 vCPUs (AMD EPYC, Intel Xeon).", "r²SCAN optical spectrum in VASP, 4 runs (99 atoms): 846 to 1,480 s each on 16 vCPUs (AMD EPYC, Intel Xeon).", "r²SCAN+rVV10 elastic constants in VASP, with no result: 1,513 s on 16 vCPUs (AMD EPYC)."]}